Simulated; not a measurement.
{"formula": "As1.25Ni0.75Se3", "space_group": "P2_1/c", "property": "random alloy", "of": {"alloy": "(As1-xNix)2Se3", "x": 0.375}, "method": {"name": "r²SCAN+rVV10 on a special quasirandom cell of 60 atoms, at 0 K and without the entropy of mixing; the gap is HSE06's without spin–orbit coupling, from that cell's highest filled level to its lowest empty one", "program": "The DFT code, and icet 4.0 for the arrangement", "known_error": "In our tests on 44 magnetic insulators of 3d metals, HSE06 missed the measured gap, mostly an edge of absorption, by 0.7 eV on average, and was usually too wide."}, "notes": ["The gap is that of one small arrangement, whose outermost levels may lie on a few atoms, so it can differ in a larger cell.", "Without a U, r²SCAN's gap in a compound with moments on an open d shell can be several times too narrow, or missing.", "HSE06 can hold up the moments of an open d shell, and open a false gap in a compound that is really a metal, or make a real gap far too wide.", "Ni is spread evenly over 2 kinds of site, though real atoms may prefer one."], "caution": "Some of these results are doubtful; see the notes after them.", "structure": {"cell": {"a": 3.952, "b": 10.567, "c": 12.4, "beta": 109.88}, "sites": [[{"As": 0.625, "Ni": 0.375}, "4e", 0.0651, 0.2335, 0.4858], [{"As": 0.625, "Ni": 0.375}, "4e", 0.3168, 0.2479, 0.7396], ["Se", "4e", 0.1362, 0.623, 0.6765], ["Se", "4e", 0.4381, 0.1188, 0.4032], ["Se", "4e", 0.4304, 0.6344, 0.3933]], "relaxed_in": "r²SCAN+rVV10", "starting_structure": "one between the relaxed As2Se3 and Ni2Se3, both begun in the structure of As2Se3, which is a measured one from the Crystallography Open Database"}, "values": {"band_gap_eV": 0.33, "mixing_energy_meV_per_atom": 119.2, "interaction_parameter_eV_per_shared_site": 1.271, "formation_energy_eV_per_atom": -0.066, "net_spin_moment_μB_per_atom": 0.08, "mean_sizes_of_spin_moments_in_atomic_spheres_μB": {"Ni": 0.42}, "density_g_per_cm3": 5.15, "volume_Å3_per_atom": 24.13, "volume_above_vegards_law_percent": 4.9}, "ground_state": {"method": "r²SCAN+rVV10", "program": "dft", "energy_above_hull_meV_per_atom": 165}, "notes_on_the_results": {"notes": ["Those differ slightly, which adds to the error of any difference between the runs, and can by itself fail a check.", "The cell didn't keep the structure that is given, since its atoms moved up to 1.1 Å from their sites and it was strained by 7%, so its values are those of a distorted form.", "Ni2Se3 relaxes far from this structure, into space group Pnnm, and the mixing energy and Vegard's law are taken from that form.", "Among measured and predicted phases the hull is of As2Se3 (P2_1/c), NiSe2 (Pa-3) and NiAsSe (P2_13), and lies 46 meV per atom below those end members.", "Neither end member was found to have moments, and the cell was started with parallel spins on Ni. Another cell, which was started without spin, gave a mixing energy of 122.8 meV per atom, at x = 0.375. No other start was tried, so a lower state may exist.", "Two Ni atoms in the cell lie only 2.45 Å apart, against 2.97 for the nearest two of As, so its values may be those of bonded pairs.", "The structure is the supercell's average, in As2Se3's symmetry, and the atoms lie up to 1.11 Å from its sites. A learned potential took the relaxation's first steps, and DFT finished it.", "The formation energy is relative to grey As, ferromagnetic fcc Ni and trigonal Se."]}, "run_times": {"this_property": ["r²SCAN+rVV10 single point (20 atoms, 20 k-points, spin-polarised): 17 s on 16 vCPUs (Intel Xeon).", "r²SCAN+rVV10 relaxation, 2 runs (20 atoms): 19 s (84 k-points, 2 steps) and 22 s (20 k-points, 9 steps) on 16 vCPUs.", "r²SCAN+rVV10 single point with band energies, 3 runs (20 atoms, 20 k-points): from 13 s (bands at 61 k-points) to 19 s (bands at 51 k-points) on 16 vCPUs, summing to 45 s.", "The learned potential PET-OMat, first guess at the structure, which DFT may not use (20 atoms): 12 s on 4 vCPUs (AMD EPYC).", "r²SCAN+rVV10 single point, 22 runs: from 9 s (20 atoms, 108 k-points, light settings) to 10 min (60 atoms, 75 k-points, spin-polarised) on 16 vCPUs, summing to 23 min.", "r²SCAN+rVV10 relaxation, 8 runs: from 20 s (20 atoms, 40 k-points, spin-polarised, 4 steps) to 8.1 min (60 atoms, 36 k-points, spin-polarised, 5 steps) on 16 vCPUs, summing to 18 min.", "r²SCAN+rVV10 single point with band energies, 3 runs: from 31 s (20 atoms, 126 k-points, bands at 138 k-points) to 19 min (60 atoms, 75 k-points, bands at 79 k-points, spin-polarised) on 16 vCPUs (AMD EPYC), summing to 34 min.", "The learned potential PET-OMat, relaxations of the shaken end members, with the choice of their supercell (60 atoms): 99 s on 4 vCPUs (AMD EPYC).", "icet and the learned potential PET-OMat, search for a special quasirandom structure, and its relaxation to start DFT from (60 atoms): 2.8 min on 4 vCPUs (AMD EPYC).", "r²SCAN+rVV10 relaxation, unconverged, 6 runs (60 atoms, 36 k-points): from 5.0 min (6 steps) to 31 min (spin-polarised, 7 steps) on 16 vCPUs, summing to 86 min.", "HSE06 single point with band energies (60 atoms, 4 k-points, bands at 3 k-points, spin-polarised): 2.3 h on 32 vCPUs (Intel Xeon).", "PBEsol+U single point, 6 runs (60 atoms, 2 k-points, spin-polarised): 58 to 94 s each on 4 vCPUs (Intel Xeon), summing to 8.3 min.", "PBEsol+U search for the lowest filling of the orbitals (60 atoms, 2 k-points, spin-polarised, light settings): 3.0 min on 16 vCPUs (AMD EPYC).", "HSE06 single point with band energies (60 atoms, 4 k-points, bands at 3 k-points, spin-polarised): 8.2 min on 32 vCPUs (Intel Xeon).", "Together these used 123 vCPU-hours.", "Its runs, timed or not, include those on its pure end members."]}}